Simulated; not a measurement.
{"formula": "SrGe2", "space_group": "P-3m1", "property": "the band gap in LAK, TASK, mTASK or HLE17, semilocal stand-ins for a hybrid", "method": {"name": "a meta-GGA made for gaps, starting from the crystal as relaxed in r²SCAN", "program": "VASP 6.6.1", "settings": {"functional": "LAK"}, "run_in": "LAK", "in_general": "Each meta-GGA is self-consistent on the ground state's structure and magnetic order, without spin–orbit coupling. In our tests against measured gaps, mean errors for s–p semiconductors and wide-gap insulators were: TASK +0.1 and −0.5 eV, mTASK +0.4 and +0.5, LAK −0.2 and −2.4, HLE17 −0.3 and −1.7, and r²SCAN −0.6 and −2.5. All were low for oxides with empty d shells, and TASK averaged −0.7 in oxides and fluorides. VASP gives the levels, and our own scripts find the band edges. Any check in GPAW calls Libxc through a wrapper of our own for LAK and HLE17, and makes some of its PAW files afresh."}, "values": {"band_gap_in_LAK_in_eV": 0, "excess_of_the_least_direct_gap_over_the_band_gap_in_LAK_in_eV": null}, "structure": {"cell": {"a": 4.124, "c": 5.166}, "sites": [["Sr", "1a", 0, 0, 0], ["Ge", "2d", "1/3", "2/3", 0.4046]], "relaxed_in": "r²SCAN", "starting_structure": "a measured one from the Crystallography Open Database"}, "notes_on_the_results": {"notes": ["Band gap in LAK, by VASP, on the structure that r²SCAN gave: none, as the valence and conduction bands overlap, by at least 0.36 eV. The valence bands' top is at a point near k = (0.05, 0.05, 0.5), and the conduction bands' bottom at M. The bands cross or nearly do, for instance at a point near k = (0.05, 0.05, 0.5). Here k is in the reciprocal axes of the conventional cell.", "Band gap in r²SCAN itself, by our DFT code in the ground state: none, as the valence and conduction bands overlap, by at least 0.37 eV. The valence bands' top is at a point near k = (0.05, 0.05, 0.5), and the conduction bands' bottom at M. The bands cross or nearly do, for instance at a point near k = (0.05, 0.05, 0.5)."]}, "run_times": {"this_calculation": ["VASP, LAK ground state and band-edge search (3 atoms, 288 k-points): 4.6 min on 16 vCPUs (AMD EPYC)."]}}